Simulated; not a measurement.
{"material": "Pd₂As on Si(111)", "family": "metallic compounds on silicon and germanium", "design": {"semiconductor": "Si", "face": "(111)", "contact": "Pd2As"}, "name": "Pd₂As on Si(111)", "semiconductor": "Si", "semiconductor_face": "(111)", "contact": "Pd2As", "contact_structure": "relaxed from COD 9012381", "contact_space_group": "Cmc2_1", "spin": "none, so any magnetic order is left out", "terminating_element": null, "segregated_element": null, "method": "Periodic cells of alternating semiconductor and contact, each with two interfaces and its own orientation of the contact, which takes the strain. The learned potential PET-MAD chose each cell's endings and arrangement. Our DFT code then relaxed all but the semiconductor's middle in r²SCAN (PAW, 480 eV). A barrier joins r²SCAN's Fermi level to the bulk's HSE06 band edges through the electrostatic potential in that middle, with spin–orbit coupling in the valence edge. It and the interface energy are means of the cell's two interfaces. The interface energy is against the bulk semiconductor and the strained contact, whose strain energy is the learned potential's, at the chemical potentials given, which are in the middle of any range that is left free, and against the pure element for any added atoms. That with no reservoir has each cell at the potentials that favour it least, of those that the two crystals allow. A relaxation has settled once its forces are under 0.12 eV/Å and the next step promises under 0.03 eV, or once they are under 0.35 eV/Å and two steps have gained under 0.03 eV.", "check_against_measurements": {"summary": "This method failed its comparison with measurements on such contacts. Against published barriers of 12 compound contacts on Si and Ge, half of them sputtered nitrides and most with one reading, it was 0.30 eV off (root mean square). The difference between two contacts was 0.36 eV off, which is worse than the 0.26 eV of predicting none, and had the right sign in only 7 of 18 pairs that differ by 0.2 eV or more. Three of the nitrides, including the worst miss, had an amorphous layer at the interface, which the calculation lacks, but it fails without them too. SiGe and interface energies are unchecked. So these values are this method's, and aren't known to be a real contact's.", "properties": {}}, "notes": ["arsenic's chemical potential is against its layers as r²SCAN relaxed them, which lie much further apart than in grey arsenic", "every interface is clean and at 0 K; the search lets the outer 3 to 4 Å of each crystal mix, which for a reactive metal can take up most or all of the contact, as that may be only 11 Å thick", "the search is short and can miss the lowest arrangement, and the barriers have no image lowering or band bending", "the k-mesh is shifted to leave out the zone's centre, so states at a band's very edge aren't sampled; a negative barrier means that the Fermi level lies in the band, and its size is rough", "VASP supplied the band edges' small steps from the k-mesh to the true extrema, and the spin–orbit shift"], "caution": "Some of these results are doubtful; see the notes after them.", "electron_barrier_eV": 0.63, "hole_barrier_eV": 0.49, "hse06_band_gap_eV": 1.12, "interface_energy_J_per_m2": -0.46, "interface_energy_with_no_reservoir_J_per_m2": 0.03, "values_are": "means over the cells", "cells_without_a_result": 0, "barrier_standard_error_eV": 0.14, "barrier_standard_error_is": "from the 0.14 eV by which such a contact's cells usually scatter", "chemical_potentials_against_the_elements_eV": {"Si": 0.0, "Pd": -0.28, "As": -0.57}, "cells": [{"contact_face": "(010)", "contact_strains_percent": [2.4, -1.8], "area_angstrom2": 89.7, "formula": "As24Pd67Si111", "electron_barrier_eV": 0.63, "hole_barrier_eV": 0.49, "interface_energy_J_per_m2": -0.46, "rough_electron_barriers_at_the_semiconductors_upper_and_lower_faces_from_the_field_in_its_middle_eV": [0.73, 0.53], "depth_of_the_deepest_atom_whose_bonding_differs_from_the_bulks_angstrom": 3.9, "k_mesh": [4, 2, 1], "largest_force_eV_per_angstrom": 0.046, "relaxation_settled": true, "thickest_mixed_layer_angstrom": 1.8, "contact_atoms": 91, "contact_atoms_over_3.6_angstrom_from_the_semiconductors": 49, "structure_from_the_learned_potential": {"lattice_angstrom": [[0.0, 6.662, 0.0], [-13.463, -3.331, 0.0], [-0.325, 1.49, 39.918]], "species": ["Pd", "Pd", "Pd", "As", "As", "As", "As", "Pd", "Pd", "Pd", "Pd", "Si", "Si", "Si", "Pd", "Si", "Si", "Si", "Si", "Pd", "Pd", "Pd", "Pd", "Pd", "Pd", "Pd", "Pd", "Pd", "Pd", "Si", "Si", "Si", "Si", "Si", "Si", "Si", "Si", "Si", "Si", "Si", "Si", "Si", "Si", "Si", "Si", "Si", "Si", "Si", "Si", "Si", "Si", "Si", "Si", "Si", "Si", "Si", "Si", "Si", "Si", "Si", "Si", "Si", "Si", "Si", "Si", "Si", "Si", "Si", "Si", "Si", "Si", "Si", "Si", "Si", "Si", "Si", "Si", "Si", "Si", "Si", "Si", "Si", "Si", "Si", "Si", "Si", "Si", "Si", "Si", "Si", "Si", "Si", "Si", "Si", "Si", "Si", "Si", "Si", "Si", "Si", "Si", "Si", "Si", "Si", "Si", "Si", "Si", "Si", "Si", "Si", "Si", "Si", "Si", "Si", "Si", "Si", "Si", "Si", "Si", "Si", "Si", "Si", "Si", "Si", "Si", "Si", "Si", "Pd", "Pd", "Pd", "Pd", "Pd", "Pd", "Pd", "Pd", "Pd", "Pd", "Si", "Si", "Si", "Si", "Si", "Si", "Pd", "Pd", "Pd", "Pd", "Pd", "As", "As", "As", "As", "Pd", "Pd", "Pd", "Pd", "Pd", "Pd", "As", "As", "As", "As", "Pd", "Pd", "Pd", "Pd", "Pd", "Pd", "Pd", "Pd", "Pd", "Pd", "Pd", "Pd", "As", "As", "As", "As", "As", "As", "As", "As", "Pd", "Pd", "Pd", "Pd", "Pd", "Pd", "Pd", "Pd", "Pd", "Pd", "Pd", "Pd", "As", "As", "As", "As", "Pd", "Pd", "Pd", "Pd"], "cartesian_positions_angstrom": [[-1.65, 4.428, -16.88], [-8.783, 4.328, -16.542], [-2.192, 0.973, -16.477], [-10.51, -0.508, -16.494], [-10.597, 2.653, -16.482], [-3.748, 2.906, -16.518], [-4.08, -0.626, -16.345], [-6.347, 2.89, -16.032], [-13.103, 2.967, -16.017], [-13.146, -0.895, -15.99], [-7.533, 0.116, -15.873], [-0.336, 4.362, -14.816], [-7.422, 4.593, -14.559], [-9.726, 0.466, -14.378], [-2.423, 5.664, -14.327], [-1.266, 1.254, -14.309], [-6.085, 1.244, -14.306], [-3.742, 3.74, -14.242], [-12.17, -2.191, -14.163], [-5.256, -0.932, -14.043], [-11.041, 2.37, -14.008], [-8.242, 2.39, -13.912], [-9.824, -1.793, -13.709], [-3.638, 1.476, -13.613], [-12.165, -0.033, -13.258], [-5.763, 3.243, -13.093], [-0.082, 6.058, -13.094], [-7.732, -0.186, -13.045], [-1.554, 3.289, -13.034], [-11.51, 2.226, -11.561], [-5.748, -1.127, -11.558], [-7.711, 2.211, -11.52], [-1.923, 5.564, -11.508], [-9.582, -1.107, -11.41], [-3.858, 2.247, -11.352], [-13.444, -1.024, -11.292], [-3.847, -0.014, -10.708], [-9.611, 3.326, -10.677], [-13.435, -3.29, -10.633], [-11.473, 0.065, -10.598], [-7.629, 0.018, -10.573], [-5.816, 3.353, -10.57], [-1.952, 3.402, -10.508], [-3.836, -0.014, -8.313], [-9.619, 3.323, -8.293], [-13.455, 3.327, -8.261], [-11.519, 0.004, -8.235], [-7.676, -0.001, -8.22], [-5.781, 3.332, -8.218], [-1.925, 3.336, -8.177], [-11.529, -2.226, -7.47], [-5.74, 1.101, -7.468], [-1.925, 1.09, -7.469], [-7.712, 4.434, -7.462], [-9.604, 1.12, -7.459], [-3.856, 4.453, -7.454], [-13.444, 1.112, -7.456], [-7.693, 4.442, -5.104], [-3.846, 4.442, -5.104], [-5.77, 1.11, -5.104], [0.0, 4.442, -5.104], [-1.923, 1.11, -5.104], [-9.616, 1.11, -5.104], [-11.539, -2.221, -5.104], [-5.77, -1.11, -4.318], [-1.923, 5.552, -4.318], [-3.846, 2.221, -4.318], [-11.539, 2.221, -4.318], [0.0, 2.221, -4.318], [-7.693, 2.221, -4.318], [-9.616, -1.11, -4.318], [-5.77, -1.11, -1.963], [-1.923, 5.552, -1.963], [-3.846, 2.221, -1.963], [-11.539, 2.221, -1.963], [0.0, 2.221, -1.963], [-7.693, 2.221, -1.963], [-9.616, -1.11, -1.963], [-3.846, 0.0, -1.178], [0.0, 6.662, -1.178], [-1.923, 3.331, -1.178], [-9.616, 3.331, -1.178], [-11.539, 0.0, -1.178], [-5.77, 3.331, -1.178], [-7.693, 0.0, -1.178], [-3.846, 0.0, 1.178], [0.0, 6.662, 1.178], [-1.923, 3.331, 1.178], [-9.616, 3.331, 1.178], [-11.539, 0.0, 1.178], [-5.77, 3.331, 1.178], [-7.693, 0.0, 1.178], [-1.923, 1.11, 1.963], [-11.539, -2.221, 1.963], [0.0, 4.442, 1.963], [-7.693, 4.442, 1.963], [-9.616, 1.11, 1.963], [-3.846, 4.442, 1.963], [-5.77, 1.11, 1.963], [-1.923, 1.11, 4.318], [-11.539, -2.221, 4.318], [0.0, 4.442, 4.318], [-7.693, 4.442, 4.318], [-9.616, 1.11, 4.318], [-3.846, 4.442, 4.318], [-5.77, 1.11, 4.318], [0.0, 2.221, 5.104], [-9.616, -1.11, 5.104], [-11.539, 2.221, 5.104], [-5.77, -1.11, 5.104], [-7.693, 2.221, 5.104], [-1.923, 5.552, 5.104], [-3.846, 2.221, 5.104], [-11.532, 2.202, 7.47], [-1.919, 5.537, 7.464], [-9.621, -1.106, 7.472], [-3.816, 2.25, 7.485], [-5.784, -1.122, 7.45], [-7.671, 2.178, 7.47], [-13.48, -1.081, 7.484], [-3.887, 0.022, 8.245], [-5.766, 3.335, 8.244], [-13.463, -3.302, 8.289], [-9.571, 3.294, 8.288], [-7.684, -0.038, 8.313], [-11.559, -0.015, 8.337], [-1.916, 3.333, 8.388], [-9.788, -1.566, 10.021], [-2.233, 5.597, 10.005], [-11.339, 2.457, 10.052], [-6.03, 4.128, 10.451], [-4.721, -0.0, 10.488], [-8.473, 2.676, 10.576], [-0.136, 0.698, 10.584], [-7.553, -0.066, 10.668], [-12.061, -0.14, 10.693], [-1.627, 3.091, 10.764], [-6.125, 1.848, 10.771], [-9.831, 0.781, 10.993], [-2.679, 1.032, 11.035], [-0.087, 5.018, 11.055], [-3.838, 4.269, 11.345], [-11.36, -2.379, 11.551], [-10.317, 2.453, 12.78], [-3.184, -0.558, 12.814], [-10.058, -0.742, 12.792], [-3.355, 2.458, 12.876], [-5.8, 1.027, 13.027], [-7.625, 2.764, 13.083], [-7.496, -0.793, 13.175], [-0.83, 2.696, 13.278], [-0.669, 5.827, 13.33], [-5.531, 4.298, 13.254], [-12.432, -2.332, 13.615], [-2.111, 4.293, 14.769], [-8.838, 4.258, 14.73], [-1.842, 0.961, 14.778], [-8.701, 0.985, 14.643], [-4.081, 2.583, 15.22], [-10.781, 2.555, 15.211], [-4.03, -0.667, 15.155], [-10.764, -0.652, 15.194], [-6.524, 2.632, 15.529], [-13.21, 2.428, 15.689], [-6.497, -0.689, 15.474], [-13.248, -0.496, 15.671], [-2.326, 2.624, 17.05], [-8.992, 2.639, 17.026], [-2.285, 5.962, 17.092], [-8.952, -0.724, 17.036], [-4.666, 4.343, 16.982], [-11.378, -2.334, 16.986], [-4.677, 0.915, 17.015], [-11.279, 0.911, 17.151], [-7.167, 4.276, 17.542], [-0.448, 0.968, 17.5], [-7.193, 0.961, 17.552], [-0.47, 4.286, 17.674], [-3.842, 2.587, 19.093], [-10.496, 2.578, 19.107], [-3.818, -0.73, 19.16], [-10.557, -0.741, 19.17], [-7.946, 2.556, 19.622], [-1.273, 5.967, 19.719], [-8.05, -0.694, 19.711], [-1.224, 2.544, 19.583], [-5.658, 4.263, 19.621], [-12.334, -2.453, 19.633], [-5.65, 0.929, 19.64], [-12.356, 0.954, 19.703], [-3.132, 4.157, 21.004], [-9.834, -2.608, 21.123], [-3.184, 1.012, 21.048], [-9.802, 1.094, 21.158], [-7.404, 4.288, 21.507], [-0.681, 1.022, 21.498], [-7.342, 0.968, 21.606], [-0.684, 4.196, 21.486], [-5.43, 2.624, 22.042], [-12.218, 2.566, 22.021], [-5.363, -0.731, 21.893], [-11.918, -0.782, 21.945]]}, "structure_relaxed_in_r2scan": {"lattice_angstrom": [[0.0, 6.662, 0.0], [-13.463, -3.331, 0.0], [-0.246, 1.509, 39.949]], "species": ["Pd", "Pd", "Pd", "As", "As", "As", "As", "Pd", "Pd", "Pd", "Pd", "Si", "Si", "Si", "Pd", "Si", "Si", "Si", "Si", "Pd", "Pd", "Pd", "Pd", "Pd", "Pd", "Pd", "Pd", "Pd", "Pd", "Si", "Si", "Si", "Si", "Si", "Si", "Si", "Si", "Si", "Si", "Si", "Si", "Si", "Si", "Si", "Si", "Si", "Si", "Si", "Si", "Si", "Si", "Si", "Si", "Si", "Si", "Si", "Si", "Si", "Si", "Si", "Si", "Si", "Si", "Si", "Si", "Si", "Si", "Si", "Si", "Si", "Si", "Si", "Si", "Si", "Si", "Si", "Si", "Si", "Si", "Si", "Si", "Si", "Si", "Si", "Si", "Si", "Si", "Si", "Si", "Si", "Si", "Si", "Si", "Si", "Si", "Si", "Si", "Si", "Si", "Si", "Si", "Si", "Si", "Si", "Si", "Si", "Si", "Si", "Si", "Si", "Si", "Si", "Si", "Si", "Si", "Si", "Si", "Si", "Si", "Si", "Si", "Si", "Si", "Si", "Si", "Si", "Si", "Pd", "Pd", "Pd", "Pd", "Pd", "Pd", "Pd", "Pd", "Pd", "Pd", "Si", "Si", "Si", "Si", "Si", "Si", "Pd", "Pd", "Pd", "Pd", "Pd", "As", "As", "As", "As", "Pd", "Pd", "Pd", "Pd", "Pd", "Pd", "As", "As", "As", "As", "Pd", "Pd", "Pd", "Pd", "Pd", "Pd", "Pd", "Pd", "Pd", "Pd", "Pd", "Pd", "As", "As", "As", "As", "As", "As", "As", "As", "Pd", "Pd", "Pd", "Pd", "Pd", "Pd", "Pd", "Pd", "Pd", "Pd", "Pd", "Pd", "As", "As", "As", "As", "Pd", "Pd", "Pd", "Pd"], "cartesian_positions_angstrom": [[-1.581, 4.367, -16.98], [-8.818, 4.376, -16.561], [-2.208, 1.114, -16.485], [-10.551, -0.465, -16.468], [-10.644, 2.694, -16.471], [-3.837, 2.971, -16.543], [-4.059, -0.574, -16.444], [-6.418, 2.95, -16.026], [-13.174, 2.961, -16.007], [-13.128, -0.909, -16.018], [-7.422, 0.083, -15.898], [-0.342, 4.32, -14.817], [-7.484, 4.611, -14.543], [-9.78, 0.438, -14.331], [-2.442, 5.696, -14.606], [-1.262, 1.316, -14.295], [-6.096, 1.278, -14.313], [-3.726, 3.762, -14.246], [-12.236, -2.18, -14.134], [-5.237, -0.911, -14.069], [-11.102, 2.371, -13.987], [-8.29, 2.39, -13.937], [-9.857, -1.835, -13.631], [-3.621, 1.489, -13.6], [-12.197, -0.022, -13.205], [-5.772, 3.277, -13.101], [-0.224, 6.051, -13.094], [-7.752, -0.172, -13.071], [-1.621, 3.41, -13.009], [-11.499, 2.216, -11.531], [-5.747, -1.144, -11.544], [-7.717, 2.206, -11.511], [-1.87, 5.535, -11.362], [-9.543, -1.108, -11.332], [-3.868, 2.222, -11.31], [-13.432, -1.045, -11.299], [-3.842, -0.046, -10.719], [-9.602, 3.312, -10.666], [-13.39, -3.309, -10.613], [-11.461, 0.058, -10.591], [-7.609, 0.005, -10.57], [-5.825, 3.327, -10.578], [-1.941, 3.338, -10.489], [-3.834, -0.014, -8.315], [-9.62, 3.324, -8.287], [-13.441, 3.335, -8.248], [-11.509, 0.008, -8.232], [-7.66, 0.005, -8.217], [-5.785, 3.333, -8.221], [-1.925, 3.327, -8.158], [-11.522, -2.222, -7.463], [-5.734, 1.102, -7.466], [-1.921, 1.081, -7.468], [-7.712, 4.434, -7.464], [-9.595, 1.121, -7.459], [-3.86, 4.452, -7.459], [-13.438, 1.114, -7.459], [-7.693, 4.442, -5.104], [-3.846, 4.442, -5.104], [-5.77, 1.11, -5.104], [0.0, 4.442, -5.104], [-1.923, 1.11, -5.104], [-9.616, 1.11, -5.104], [-11.539, -2.221, -5.104], [-5.77, -1.11, -4.318], [-1.923, 5.552, -4.318], [-3.846, 2.221, -4.318], [-11.539, 2.221, -4.318], [0.0, 2.221, -4.318], [-7.693, 2.221, -4.318], [-9.616, -1.11, -4.318], [-5.77, -1.11, -1.963], [-1.923, 5.552, -1.963], [-3.846, 2.221, -1.963], [-11.539, 2.221, -1.963], [0.0, 2.221, -1.963], [-7.693, 2.221, -1.963], [-9.616, -1.11, -1.963], [-3.846, 0.0, -1.178], [0.0, 6.662, -1.178], [-1.923, 3.331, -1.178], [-9.616, 3.331, -1.178], [-11.539, 0.0, -1.178], [-5.77, 3.331, -1.178], [-7.693, 0.0, -1.178], [-3.846, 0.0, 1.178], [0.0, 6.662, 1.178], [-1.923, 3.331, 1.178], [-9.616, 3.331, 1.178], [-11.539, 0.0, 1.178], [-5.77, 3.331, 1.178], [-7.693, 0.0, 1.178], [-1.923, 1.11, 1.963], [-11.539, -2.221, 1.963], [0.0, 4.442, 1.963], [-7.693, 4.442, 1.963], [-9.616, 1.11, 1.963], [-3.846, 4.442, 1.963], [-5.77, 1.11, 1.963], [-1.923, 1.11, 4.318], [-11.539, -2.221, 4.318], [0.0, 4.442, 4.318], [-7.693, 4.442, 4.318], [-9.616, 1.11, 4.318], [-3.846, 4.442, 4.318], [-5.77, 1.11, 4.318], [0.0, 2.221, 5.104], [-9.616, -1.11, 5.104], [-11.539, 2.221, 5.104], [-5.77, -1.11, 5.104], [-7.693, 2.221, 5.104], [-1.923, 5.552, 5.104], [-3.846, 2.221, 5.104], [-11.468, 2.187, 7.457], [-1.904, 5.525, 7.46], [-9.604, -1.116, 7.468], [-3.788, 2.23, 7.474], [-5.783, -1.144, 7.466], [-7.66, 2.152, 7.468], [-13.448, -1.08, 7.482], [-3.887, 0.011, 8.238], [-5.738, 3.282, 8.214], [-13.412, -3.322, 8.167], [-9.533, 3.287, 8.309], [-7.678, -0.053, 8.334], [-11.539, -0.021, 8.331], [-1.898, 3.316, 8.364], [-9.814, -1.463, 9.959], [-2.266, 5.587, 9.962], [-11.392, 2.405, 10.03], [-6.033, 4.18, 10.385], [-4.747, 0.066, 10.506], [-8.541, 2.772, 10.64], [-0.153, 0.742, 10.445], [-7.605, -0.058, 10.745], [-12.135, -0.144, 10.748], [-1.616, 3.093, 10.772], [-6.211, 1.893, 10.696], [-9.885, 0.824, 11.023], [-2.67, 1.015, 11.026], [-0.117, 5.065, 11.036], [-3.856, 4.288, 11.311], [-11.381, -2.385, 11.47], [-10.338, 2.52, 12.776], [-3.222, -0.532, 12.82], [-10.017, -0.779, 12.748], [-3.439, 2.454, 12.82], [-5.866, 1.031, 12.96], [-7.629, 2.794, 13.083], [-7.521, -0.796, 13.23], [-0.84, 2.686, 13.236], [-0.698, 5.855, 13.282], [-5.508, 4.369, 13.196], [-12.412, -2.308, 13.572], [-2.165, 4.292, 14.71], [-8.896, 4.241, 14.765], [-1.915, 0.998, 14.785], [-8.808, 1.002, 14.663], [-4.072, 2.593, 15.208], [-10.819, 2.574, 15.219], [-4.079, -0.674, 15.166], [-10.794, -0.666, 15.149], [-6.534, 2.607, 15.48], [-13.242, 2.43, 15.625], [-6.52, -0.638, 15.477], [-13.275, -0.458, 15.57], [-2.277, 2.688, 17.036], [-8.967, 2.642, 17.056], [-2.252, 5.93, 17.098], [-8.909, -0.728, 17.047], [-4.674, 4.332, 16.998], [-11.37, -2.298, 16.955], [-4.626, 0.933, 17.022], [-11.273, 0.868, 17.109], [-7.162, 4.267, 17.591], [-0.445, 0.971, 17.491], [-7.157, 0.971, 17.543], [-0.424, 4.289, 17.66], [-3.803, 2.61, 19.068], [-10.461, 2.57, 19.108], [-3.796, -0.724, 19.207], [-10.522, -0.739, 19.187], [-7.923, 2.566, 19.655], [-1.286, 5.978, 19.742], [-7.999, -0.648, 19.701], [-1.18, 2.515, 19.565], [-5.617, 4.269, 19.642], [-12.282, -2.488, 19.605], [-5.589, 0.964, 19.642], [-12.322, 0.982, 19.682], [-3.128, 4.106, 21.052], [-9.838, -2.581, 21.152], [-3.157, 1.08, 21.129], [-9.837, 1.105, 21.184], [-7.408, 4.318, 21.52], [-0.631, 1.012, 21.491], [-7.395, 0.977, 21.59], [-0.656, 4.163, 21.464], [-5.494, 2.629, 22.118], [-12.21, 2.591, 22.031], [-5.364, -0.675, 21.902], [-11.929, -0.793, 21.93]]}}], "notes_on_the_results": {"notes": ["in its cell the two crystals have mixed, so the interface isn't abrupt: the barrier there is that of the mixed layer found, and not of the contact's own crystal and face, and the interface energy includes the heat of that reaction, as far as this thin cell and short search let it go", "the search could add or remove atoms at the chemical potentials given, as if from a reservoir, and the interface energy includes what that gained; had the two crystals been their only source, with pure elements left over, the same cells would give 0.03 J/m², or less if those elements reacted in turn"]}, "run_times": ["structure search with the learned potential PET-MAD, 4 runs (186 to 243 atoms): 785 to 1,416 s each on 16 vCPUs (AMD EPYC, Intel Xeon).", "r²SCAN relaxation in our DFT code (202 atoms): 387 s on 16 vCPUs (AMD EPYC).", "r²SCAN single point in our DFT code (202 atoms): 833 s on 16 vCPUs (AMD EPYC)."]}